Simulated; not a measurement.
{"formula": "Ca4MgSi2N6", "space_group": "Fddd", "property": "shifts of the vibrations at Γ with pressure", "method": {"name": "harmonic modes at Γ, from force constants by perturbation theory in r²SCAN, in cells with 2% less and more volume, with the shape and atoms relaxed", "program": "The DFT code, with our own scripts for the modes and their slopes", "known_error": "In our tests on 14 insulators without moments, half of 62 measured slopes, all under 10 cm⁻¹ per GPa, were met within 0.4, and nine in ten within 1.1."}, "notes": ["A Grüneisen parameter is −d ln ν/d ln V, and a slope is that times the frequency over the bulk modulus, both at zero pressure and 0 K.", "In our tests, two codes' Grüneisen parameters differed by up to 0.15 for lines above 170 cm⁻¹, and mostly by up to 0.4 for those from 90 to 150, and none under 90 was compared. For a line near 90 cm⁻¹ that pressure softens fast, they were −5.9 and −4.4.", "Polar modes are taken at their transverse frequencies.", "The remaining notes are on the crystal's structure and ground state.", "The gap in r²SCAN is typically 20 to 30% too narrow, by our tests."], "structure": {"origin_choice": 2, "cell": {"a": 7.559, "b": 9.624, "c": 19.273}, "sites": [["Ca", "16g", 0.125, 0.125, 0.2876], ["Ca", "16g", 0.125, 0.125, 0.4729], ["Mg", "8a", 0.125, 0.125, 0.125], ["Si", "16e", 0.4682, 0.125, 0.125], ["N", "16f", 0.125, 0.4852, 0.125], ["N", "32h", 0.0884, 0.371, 0.4481]], "relaxed_in": "r²SCAN", "starting_structure": "a guess, made by putting other elements into another crystal's structure, and relaxing or resizing it with learned potentials"}, "values": {"highest_mode_slope_cm-1_per_GPa": 6.9, "highest_mode_gruneisen_parameter": 0.78, "least_gruneisen_parameter_of_modes_from_50_cm-1": 0.22, "modes": [{"frequency_cm-1": 61, "symmetry": "B3u", "allowed_in": "infrared", "gruneisen_parameter": 12.1, "slope_cm-1_per_GPa": 6.9, "kinetic_energy_and_motion": "Ca 72%, N 21%"}, {"frequency_cm-1": 65, "symmetry": "B2u", "allowed_in": "infrared", "gruneisen_parameter": 6.6, "slope_cm-1_per_GPa": 4.0, "kinetic_energy_and_motion": "Ca 98%"}, {"frequency_cm-1": 114, "symmetry": "B1u", "allowed_in": "infrared", "gruneisen_parameter": 4.1, "slope_cm-1_per_GPa": 4.4, "kinetic_energy_and_motion": "Ca 61%, N 31%"}, {"frequency_cm-1": 116, "symmetry": "B3g", "allowed_in": "Raman", "gruneisen_parameter": 2.0, "slope_cm-1_per_GPa": 2.1, "kinetic_energy_and_motion": "N 45%, Si 31%; shifts Si₂N₆ groups"}, {"frequency_cm-1": 129, "symmetry": "B3g", "allowed_in": "Raman", "gruneisen_parameter": 4.3, "slope_cm-1_per_GPa": 5.2, "kinetic_energy_and_motion": "Ca 80%, N 19%"}, {"frequency_cm-1": 130, "symmetry": "B2g", "allowed_in": "Raman", "gruneisen_parameter": 1.2, "slope_cm-1_per_GPa": 1.4, "kinetic_energy_and_motion": "Ca 62%, Mg 34%"}, {"frequency_cm-1": 134, "symmetry": "B1g", "allowed_in": "Raman", "gruneisen_parameter": 2.4, "slope_cm-1_per_GPa": 3.0, "kinetic_energy_and_motion": "Ca 89%"}, {"frequency_cm-1": 142, "symmetry": "B2u", "allowed_in": "infrared", "gruneisen_parameter": 0.3, "slope_cm-1_per_GPa": 0.4, "kinetic_energy_and_motion": "Ca 62%, Mg 34%"}, {"frequency_cm-1": 150, "symmetry": "B3u", "allowed_in": "infrared", "gruneisen_parameter": 2.3, "slope_cm-1_per_GPa": 3.2, "kinetic_energy_and_motion": "Ca 68%, N 24%"}, {"frequency_cm-1": 151, "symmetry": "Ag", "allowed_in": "Raman", "gruneisen_parameter": 2.0, "slope_cm-1_per_GPa": 2.8, "kinetic_energy_and_motion": "Ca 99%"}, {"frequency_cm-1": 171, "symmetry": "Au", "allowed_in": "neither Raman nor infrared", "gruneisen_parameter": 1.65, "slope_cm-1_per_GPa": 2.6, "kinetic_energy_and_motion": "Ca 99%"}, {"frequency_cm-1": 171, "symmetry": "B2g", "allowed_in": "Raman", "gruneisen_parameter": 0.84, "slope_cm-1_per_GPa": 1.4, "kinetic_energy_and_motion": "Ca 63%, Mg 28%"}, {"frequency_cm-1": 181, "symmetry": "B2g", "allowed_in": "Raman", "gruneisen_parameter": 0.22, "slope_cm-1_per_GPa": 0.4, "kinetic_energy_and_motion": "Ca 38%, Si 31%, N 30%; shifts Si₂N₆ groups"}, {"frequency_cm-1": 191, "symmetry": "B3u", "allowed_in": "infrared", "gruneisen_parameter": 1.9, "slope_cm-1_per_GPa": 3.4, "kinetic_energy_and_motion": "Ca 77%"}, {"frequency_cm-1": 192, "symmetry": "B3g", "allowed_in": "Raman", "gruneisen_parameter": 1.96, "slope_cm-1_per_GPa": 3.5, "kinetic_energy_and_motion": "Ca 75%, N 24%"}, {"frequency_cm-1": 196, "symmetry": "B2u", "allowed_in": "infrared", "gruneisen_parameter": 0.96, "slope_cm-1_per_GPa": 1.8, "kinetic_energy_and_motion": "Mg 41%, Ca 41%"}, {"frequency_cm-1": 198, "symmetry": "B1g", "allowed_in": "Raman", "gruneisen_parameter": 1.19, "slope_cm-1_per_GPa": 2.2, "kinetic_energy_and_motion": "Ca 66%, Mg 18%"}, {"frequency_cm-1": 203, "symmetry": "B2g", "allowed_in": "Raman", "gruneisen_parameter": 1.37, "slope_cm-1_per_GPa": 2.6, "kinetic_energy_and_motion": "Ca 61%, Mg 23%"}, {"frequency_cm-1": 208, "symmetry": "B3g", "allowed_in": "Raman", "gruneisen_parameter": 1.61, "slope_cm-1_per_GPa": 3.1, "kinetic_energy_and_motion": "Ca 64%, N 28%"}, {"frequency_cm-1": 211, "symmetry": "B1u", "allowed_in": "infrared", "gruneisen_parameter": 2.23, "slope_cm-1_per_GPa": 4.4, "kinetic_energy_and_motion": "Ca 41%, N 37%, Si 16%"}, {"frequency_cm-1": 230, "symmetry": "B1g", "allowed_in": "Raman", "gruneisen_parameter": 1.74, "slope_cm-1_per_GPa": 3.8, "kinetic_energy_and_motion": "N 75%, Si 23%"}, {"frequency_cm-1": 238, "symmetry": "B3u", "allowed_in": "infrared", "gruneisen_parameter": 2.15, "slope_cm-1_per_GPa": 4.8, "kinetic_energy_and_motion": "N 50%, Ca 50%"}, {"frequency_cm-1": 249, "symmetry": "Ag", "allowed_in": "Raman", "gruneisen_parameter": 1.35, "slope_cm-1_per_GPa": 3.2, "kinetic_energy_and_motion": "Ca 100%"}, {"frequency_cm-1": 260, "symmetry": "B1g", "allowed_in": "Raman", "gruneisen_parameter": 1.05, "slope_cm-1_per_GPa": 2.6, "kinetic_energy_and_motion": "N 48%, Mg 27%, Si 15%"}, {"frequency_cm-1": 260, "symmetry": "B2g", "allowed_in": "Raman", "gruneisen_parameter": 0.66, "slope_cm-1_per_GPa": 1.6, "kinetic_energy_and_motion": "N 42%, Si 27%, Ca 26%; turns Si₂N₆ groups"}, {"frequency_cm-1": 261, "symmetry": "B2u", "allowed_in": "infrared", "gruneisen_parameter": 0.79, "slope_cm-1_per_GPa": 1.9, "kinetic_energy_and_motion": "N 49%, Si 29%, Ca 17%; turns Si₂N₆ groups"}, {"frequency_cm-1": 274, "symmetry": "Au", "allowed_in": "neither Raman nor infrared", "gruneisen_parameter": 0.96, "slope_cm-1_per_GPa": 2.5, "kinetic_energy_and_motion": "Ca 97%"}, {"frequency_cm-1": 281, "symmetry": "B2u", "allowed_in": "infrared", "gruneisen_parameter": 2.31, "slope_cm-1_per_GPa": 6.1, "kinetic_energy_and_motion": "Ca 51%, N 25%, Si 19%"}, {"frequency_cm-1": 288, "symmetry": "B2g", "allowed_in": "Raman", "gruneisen_parameter": 1.89, "slope_cm-1_per_GPa": 5.1, "kinetic_energy_and_motion": "Ca 62%, N 33%"}, {"frequency_cm-1": 289, "symmetry": "B3g", "allowed_in": "Raman", "gruneisen_parameter": 1.19, "slope_cm-1_per_GPa": 3.2, "kinetic_energy_and_motion": "Ca 98%"}, {"frequency_cm-1": 290, "symmetry": "B1u", "allowed_in": "infrared", "gruneisen_parameter": 1.47, "slope_cm-1_per_GPa": 4.0, "kinetic_energy_and_motion": "N 45%, Si 23%, Mg 22%; turns Si₂N₆ groups"}, {"frequency_cm-1": 290, "symmetry": "B2u", "allowed_in": "infrared", "gruneisen_parameter": 1.86, "slope_cm-1_per_GPa": 5.1, "kinetic_energy_and_motion": "Ca 69%, N 27%"}, {"frequency_cm-1": 311, "symmetry": "B3u", "allowed_in": "infrared", "gruneisen_parameter": 1.29, "slope_cm-1_per_GPa": 3.8, "kinetic_energy_and_motion": "Ca 70%, N 28%"}, {"frequency_cm-1": 317, "symmetry": "B1g", "allowed_in": "Raman", "gruneisen_parameter": 1.37, "slope_cm-1_per_GPa": 4.1, "kinetic_energy_and_motion": "N 44%, Ca 29%, Si 22%"}, {"frequency_cm-1": 319, "symmetry": "B2g", "allowed_in": "Raman", "gruneisen_parameter": 2.17, "slope_cm-1_per_GPa": 6.5, "kinetic_energy_and_motion": "Ca 78%"}, {"frequency_cm-1": 325, "symmetry": "B1u", "allowed_in": "infrared", "gruneisen_parameter": 0.7, "slope_cm-1_per_GPa": 2.1, "kinetic_energy_and_motion": "Mg 35%, Ca 32%, N 28%"}, {"frequency_cm-1": 325, "symmetry": "B3g", "allowed_in": "Raman", "gruneisen_parameter": 1.53, "slope_cm-1_per_GPa": 4.7, "kinetic_energy_and_motion": "Ca 66%, N 32%"}, {"frequency_cm-1": 373, "symmetry": "B1g", "allowed_in": "Raman", "gruneisen_parameter": 1.2, "slope_cm-1_per_GPa": 4.2, "kinetic_energy_and_motion": "Mg 46%, N 29%, Si 22%; stretches Mg–N"}, {"frequency_cm-1": 383, "symmetry": "B1u", "allowed_in": "infrared", "gruneisen_parameter": 1.5, "slope_cm-1_per_GPa": 5.4, "kinetic_energy_and_motion": "N 64%, Mg 25%; bends Si₂N₆ groups"}, {"frequency_cm-1": 403, "symmetry": "B3u", "allowed_in": "infrared", "gruneisen_parameter": 1.44, "slope_cm-1_per_GPa": 5.4, "kinetic_energy_and_motion": "N 89%; bends Si₂N₆ groups"}, {"frequency_cm-1": 405, "symmetry": "Ag", "allowed_in": "Raman", "gruneisen_parameter": 1.42, "slope_cm-1_per_GPa": 5.4, "kinetic_energy_and_motion": "N 97%; bends Si₂N₆ groups"}, {"frequency_cm-1": 414, "symmetry": "Au", "allowed_in": "neither Raman nor infrared", "gruneisen_parameter": 1.51, "slope_cm-1_per_GPa": 5.9, "kinetic_energy_and_motion": "N 99%; bends Si₂N₆ groups"}, {"frequency_cm-1": 420, "symmetry": "B3g", "allowed_in": "Raman", "gruneisen_parameter": 1.18, "slope_cm-1_per_GPa": 4.7, "kinetic_energy_and_motion": "N 99%; bends Si₂N₆ groups"}, {"frequency_cm-1": 448, "symmetry": "B3u", "allowed_in": "infrared", "gruneisen_parameter": 1.21, "slope_cm-1_per_GPa": 5.1, "kinetic_energy_and_motion": "Mg 75%, N 20%; stretches Mg–N"}, {"frequency_cm-1": 451, "symmetry": "B3g", "allowed_in": "Raman", "gruneisen_parameter": 1.19, "slope_cm-1_per_GPa": 5.0, "kinetic_energy_and_motion": "Mg 74%, N 20%; stretches Mg–N"}, {"frequency_cm-1": 451, "symmetry": "B2u", "allowed_in": "infrared", "gruneisen_parameter": 0.58, "slope_cm-1_per_GPa": 2.5, "kinetic_energy_and_motion": "N 57%, Si 34%; bends Si₂N₆ groups"}, {"frequency_cm-1": 453, "symmetry": "B2g", "allowed_in": "Raman", "gruneisen_parameter": 0.53, "slope_cm-1_per_GPa": 2.2, "kinetic_energy_and_motion": "N 59%, Si 34%; bends Si₂N₆ groups"}, {"frequency_cm-1": 473, "symmetry": "B2u", "allowed_in": "infrared", "gruneisen_parameter": 0.98, "slope_cm-1_per_GPa": 4.4, "kinetic_energy_and_motion": "N 89%; bends Si₂N₆ groups"}, {"frequency_cm-1": 474, "symmetry": "Au", "allowed_in": "neither Raman nor infrared", "gruneisen_parameter": 0.8, "slope_cm-1_per_GPa": 3.5, "kinetic_energy_and_motion": "N 79%, Si 21%; bends Si₂N₆ groups"}, {"frequency_cm-1": 478, "symmetry": "Ag", "allowed_in": "Raman", "gruneisen_parameter": 0.88, "slope_cm-1_per_GPa": 4.0, "kinetic_energy_and_motion": "N 79%, Si 21%; bends Si₂N₆ groups"}, {"frequency_cm-1": 485, "symmetry": "B2g", "allowed_in": "Raman", "gruneisen_parameter": 0.9, "slope_cm-1_per_GPa": 4.1, "kinetic_energy_and_motion": "N 91%; bends Si₂N₆ groups"}, {"frequency_cm-1": 486, "symmetry": "B1u", "allowed_in": "infrared", "gruneisen_parameter": 0.64, "slope_cm-1_per_GPa": 2.9, "kinetic_energy_and_motion": "Si 53%, N 46%; bends Si₂N₆ groups"}, {"frequency_cm-1": 490, "symmetry": "B1g", "allowed_in": "Raman", "gruneisen_parameter": 0.67, "slope_cm-1_per_GPa": 3.1, "kinetic_energy_and_motion": "Si 54%, N 45%; bends Si₂N₆ groups"}, {"frequency_cm-1": 493, "symmetry": "B3u", "allowed_in": "infrared", "gruneisen_parameter": 0.79, "slope_cm-1_per_GPa": 3.6, "kinetic_energy_and_motion": "N 85%; bends Si₂N₆ groups"}, {"frequency_cm-1": 494, "symmetry": "B3g", "allowed_in": "Raman", "gruneisen_parameter": 0.77, "slope_cm-1_per_GPa": 3.6, "kinetic_energy_and_motion": "N 85%; bends Si₂N₆ groups"}, {"frequency_cm-1": 552, "symmetry": "B1u", "allowed_in": "infrared", "gruneisen_parameter": 0.57, "slope_cm-1_per_GPa": 3.0, "kinetic_energy_and_motion": "N 65%, Si 30%; bends Si₂N₆ groups"}, {"frequency_cm-1": 564, "symmetry": "B1g", "allowed_in": "Raman", "gruneisen_parameter": 0.69, "slope_cm-1_per_GPa": 3.7, "kinetic_energy_and_motion": "N 84%; bends Si₂N₆ groups"}, {"frequency_cm-1": 612, "symmetry": "Ag", "allowed_in": "Raman", "gruneisen_parameter": 0.51, "slope_cm-1_per_GPa": 3.0, "kinetic_energy_and_motion": "N 70%, Si 30%; bends Si₂N₆ groups"}, {"frequency_cm-1": 618, "symmetry": "Au", "allowed_in": "neither Raman nor infrared", "gruneisen_parameter": 0.53, "slope_cm-1_per_GPa": 3.1, "kinetic_energy_and_motion": "N 64%, Si 34%; bends Si₂N₆ groups"}, {"frequency_cm-1": 626, "symmetry": "B1u", "allowed_in": "infrared", "gruneisen_parameter": 0.63, "slope_cm-1_per_GPa": 3.7, "kinetic_energy_and_motion": "N 94%; stretches Si–N antisymmetrically"}, {"frequency_cm-1": 628, "symmetry": "B1g", "allowed_in": "Raman", "gruneisen_parameter": 0.63, "slope_cm-1_per_GPa": 3.7, "kinetic_energy_and_motion": "N 94%; stretches Si–N antisymmetrically"}, {"frequency_cm-1": 709, "symmetry": "B3u", "allowed_in": "infrared", "gruneisen_parameter": 0.46, "slope_cm-1_per_GPa": 3.0, "kinetic_energy_and_motion": "N 58%, Si 36%; stretches Si–N"}, {"frequency_cm-1": 709, "symmetry": "B3g", "allowed_in": "Raman", "gruneisen_parameter": 0.46, "slope_cm-1_per_GPa": 3.1, "kinetic_energy_and_motion": "N 59%, Si 36%; stretches Si–N"}, {"frequency_cm-1": 725, "symmetry": "Ag", "allowed_in": "Raman", "gruneisen_parameter": 0.38, "slope_cm-1_per_GPa": 2.6, "kinetic_energy_and_motion": "N 84%, Si 16%; stretches Si–N symmetrically"}, {"frequency_cm-1": 726, "symmetry": "Au", "allowed_in": "neither Raman nor infrared", "gruneisen_parameter": 0.38, "slope_cm-1_per_GPa": 2.6, "kinetic_energy_and_motion": "N 86%; stretches Si–N symmetrically"}, {"frequency_cm-1": 727, "symmetry": "B2u", "allowed_in": "infrared", "gruneisen_parameter": 0.4, "slope_cm-1_per_GPa": 2.8, "kinetic_energy_and_motion": "Si 50%, N 49%; stretches Si–N"}, {"frequency_cm-1": 728, "symmetry": "B2g", "allowed_in": "Raman", "gruneisen_parameter": 0.4, "slope_cm-1_per_GPa": 2.7, "kinetic_energy_and_motion": "Si 50%, N 48%; stretches Si–N"}, {"frequency_cm-1": 821, "symmetry": "B3u", "allowed_in": "infrared", "gruneisen_parameter": 0.81, "slope_cm-1_per_GPa": 6.2, "kinetic_energy_and_motion": "N 89%; stretches Si–N symmetrically"}, {"frequency_cm-1": 823, "symmetry": "B3g", "allowed_in": "Raman", "gruneisen_parameter": 0.81, "slope_cm-1_per_GPa": 6.2, "kinetic_energy_and_motion": "N 88%; stretches Si–N symmetrically"}, {"frequency_cm-1": 840, "symmetry": "B2u", "allowed_in": "infrared", "gruneisen_parameter": 0.88, "slope_cm-1_per_GPa": 7.0, "kinetic_energy_and_motion": "N 64%, Si 36%; stretches Si–N antisymmetrically"}, {"frequency_cm-1": 842, "symmetry": "B2g", "allowed_in": "Raman", "gruneisen_parameter": 0.88, "slope_cm-1_per_GPa": 7.0, "kinetic_energy_and_motion": "N 65%, Si 35%; stretches Si–N antisymmetrically"}, {"frequency_cm-1": 866, "symmetry": "B1u", "allowed_in": "infrared", "gruneisen_parameter": 0.86, "slope_cm-1_per_GPa": 7.0, "kinetic_energy_and_motion": "N 64%, Si 36%; stretches Si–N antisymmetrically"}, {"frequency_cm-1": 893, "symmetry": "Ag", "allowed_in": "Raman", "gruneisen_parameter": 0.74, "slope_cm-1_per_GPa": 6.2, "kinetic_energy_and_motion": "N 69%, Si 31%; stretches Si–N symmetrically"}, {"frequency_cm-1": 919, "symmetry": "Au", "allowed_in": "neither Raman nor infrared", "gruneisen_parameter": 0.73, "slope_cm-1_per_GPa": 6.3, "kinetic_energy_and_motion": "N 69%, Si 30%; stretches Si–N symmetrically"}, {"frequency_cm-1": 939, "symmetry": "B1g", "allowed_in": "Raman", "gruneisen_parameter": 0.78, "slope_cm-1_per_GPa": 6.9, "kinetic_energy_and_motion": "N 64%, Si 35%; stretches Si–N antisymmetrically"}], "bulk_modulus_GPa": 106, "percent_change_of_axes_for_1_percent_of_volume": {"a": 0.28, "b": 0.37, "c": 0.34}}, "ground_state": {"method": "r²SCAN", "program": "dft", "energy_above_hull_meV_per_atom": 0, "magnetic_order": "none"}, "notes_on_the_results": {"notes": ["A separate calculation of its harmonic spectrum, by frozen waves, found no imaginary mode at its own wavevectors."]}, "run_times": {"this_property": ["r²SCAN relaxation in a fixed cell, 6 runs (26 atoms, 100 k-points): from 11 s (1 step) to 26 s (5 steps) on 16 vCPUs (AMD EPYC), summing to 1.9 min.", "r²SCAN DFPT Γ-point phonons with their ground state, 3 runs (26 atoms, 32 k-points): 50 to 83 s each on 16 vCPUs (Intel Xeon), summing to 3.1 min.", "Together these used 79 vCPU-minutes."]}}